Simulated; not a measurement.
{"reaction": "GaH2Cl → GaH2 + Cl", "what": "Loss of Cl from chlorodihydridogallium as a radical, in the gas", "about": "Each species is calculated as one uncharged molecule in vacuum, in its lowest form found, whatever its form in a real solid, liquid or vapour. Molecules are chosen to fill series, and some have never been made.", "series": ["Loss of Cl from MH2Cl as a radical, in the gas", "Loss of X from GaH2X as a radical, in the gas", "Loss of Cl from GaClZ2 as a radical, in the gas", "Loss of Cl from GaClₙH₃₋ₙ as a radical, in the gas"], "method": {"program": "The DFT code, in Gaussian basis sets, with all electrons and scalar relativity (X2C).", "structures": "Shapes, conformers and spins were searched with the learned potential OrbMol-v2. The lowest few of each spin were then relaxed in PBE0-D3(BJ), which also gave the harmonic vibrations. That used x2c-TZVPPall on C and H, and the energies' basis on other atoms.", "energies": "Single points on those structures, each with a search for lower electronic states, in x2c-TZVPPall (quadruple zeta from K on) with added diffuse functions, and with no counterpoise correction. Open shells are unrestricted, and so is a singlet where that lowers it. Each species has the spin that is lowest in ωB97M-V, which is the main method. ωB97M(2) is a double hybrid.", "CCSD(T)": "On restricted Hartree–Fock orbitals, in x2c-TZVPPall, plus MP2's change on going to x2c-QZVPPall with added diffuse functions. Hf to Hg instead have cc-pwCVTZ-PP and cc-pwCVQZ-PP, with core potentials. The valence is correlated, with any shells just under it, and the rest is frozen. It isn't extrapolated to a complete basis.", "thermal_terms": "An ideal gas at 1 bar, of rigid rotors with PBE0-D3(BJ)'s unscaled harmonic vibrations. The entropy of modes under about 100 cm⁻¹ is damped by Grimme's formula. Only one conformer counts, so entropies and free energies of floppy molecules are rough. All the methods share these terms, and the spin–orbit shift.", "charges_and_bond_orders": "Intrinsic charges and spin populations come from the DFT code's own form of intrinsic atomic orbitals, and bond orders are Wiberg–Mayer indices in similar orbitals.", "spin_orbit_coupling": "Only degenerate radicals' first-order lowering is counted, from their PBE0 orbitals, or for a free atom from the DFT code's built-in PBE atom."}, "check_against_measurements": "This reaction counts as unchecked, as the check had too few cases like it. On 36 measured main-group bond enthalpies (nearly all to H, halogens or alkyls, and none of them to Ga or In), ωB97M-V is off by a mean of 10 kJ/mol (3.1%), and passes the marks that were set beforehand.", "check_of_the_search": "Of 139 random reactions that were searched again, with 2.5 times the effort and other random starts, 0 of 263 species and 2 of 32 saddles came out over 4 kJ/mol lower. The largest fall in a barrier was 41 kJ/mol (13%). The reaction enthalpies moved by a mean of 0.1 kJ/mol (0.04%). That leaves out 1 whose repeat hadn't ended.", "products_less_reactants": {"enthalpy_at_298_K_kJ_per_mol": {"ωB97M-V": 444.9, "PBE0-D3(BJ)": 440.7, "r²SCAN-D4": 443.1, "ωB97M(2)": 446.4, "CCSD(T)": 443.7}, "agreement": "The 5 values agree on its sign. They span 6 kJ/mol, or 1% of ωB97M-V's.", "its_parts_kJ_per_mol": {"ωB97M-V electronic energy": 455.7, "spin–orbit shift": -3.7, "PBE0-D3(BJ) zero-point energy": -11.6, "heating to 298 K": 4.5}, "PBE0-D3(BJ)_entropy_at_298_K_J_per_mol_K": 125, "ωB97M-V_Gibbs_energy_at_1_bar_kJ_per_mol": {"298 K": 408, "500 K": 382, "700 K": 356}, "D3(BJ)_dispersion's_part_of_PBE0's_value_kJ_per_mol": 2.9}, "the_broken_bond_in_PBE0-D3(BJ)": {"ligand": "Cl", "distances_Å": {"Ga–Cl": 2.142}, "bond_order": 1.0, "relaxed_force_constant_N_per_m": 233, "ligand's_intrinsic_charge_e": -0.34, "ligand's_Bader_charge_e": -0.61, "electronic_energy_to_part_the_unrelaxed_fragments_kJ_per_mol": 455, "their_relaxation_afterwards_kJ_per_mol": {"the rest": -4, "the ligand": 0}}, "ceilings_on_the_rate": {"method": "A rough ceiling, as no path was searched: the equilibrium constant, times the rate at which the two products would rejoin if every collision of hard spheres 5 Å across did so, and at most kT/h. A barrier to rejoining, a change of spin or the need to line up makes the real rate lower, perhaps by powers of ten. It's the forward rate alone, in the high-pressure limit, so a small molecule at a reactor's pressure can be far slower, and a surface far faster. The rates aren't checked against measurements, and an error of 10 kJ/mol changes one 8-fold at 300 °C. The methods share their entropies, whose error can be tenfold too, and isn't in the spread.", "200 °C": {"log10_of_the_rate_per_s": {"ωB97M-V": -32.6, "PBE0-D3(BJ)": -32.2, "r²SCAN-D4": -32.4, "ωB97M(2)": -32.8, "CCSD(T)": -32.5}, "spread_across_methods_in_powers_of_ten": 0.6, "in_ωB97M-V": {"set_by": "the products' parting", "ΔH_kJ_per_mol": 446, "log10_of_the_prefactor_of_exp(−ΔH/RT)_per_s": 16.6}}, "300 °C": {"log10_of_the_rate_per_s": {"ωB97M-V": -24.1, "PBE0-D3(BJ)": -23.7, "r²SCAN-D4": -23.9, "ωB97M(2)": -24.2, "CCSD(T)": -24.0}, "spread_across_methods_in_powers_of_ten": 0.5, "in_ωB97M-V": {"set_by": "the products' parting", "ΔH_kJ_per_mol": 446, "log10_of_the_prefactor_of_exp(−ΔH/RT)_per_s": 16.5}}, "400 °C": {"log10_of_the_rate_per_s": {"ωB97M-V": -18.1, "PBE0-D3(BJ)": -17.8, "r²SCAN-D4": -18.0, "ωB97M(2)": -18.2, "CCSD(T)": -18.0}, "spread_across_methods_in_powers_of_ten": 0.4, "in_ωB97M-V": {"set_by": "the products' parting", "ΔH_kJ_per_mol": 446, "log10_of_the_prefactor_of_exp(−ΔH/RT)_per_s": 16.5}}}, "species": [{"species": "GaH2Cl", "name": "chlorodihydridogallium", "formula": "H2ClGa", "spin": "singlet", "starts_relaxed": {"by the learned potential": 16, "by DFT, until clearly higher": 3}, "in_PBE0-D3(BJ)": {"bonds_to_the_centre": [{"ligand": "H", "count": 2, "distances_Å": {"Ga–H": 1.54}, "bond_order": 0.92, "relaxed_force_constant_N_per_m": 241, "ligand's_intrinsic_charge_e": -0.15}, {"ligand": "Cl", "count": 1, "distances_Å": {"Ga–Cl": 2.142}, "bond_order": 1.0, "relaxed_force_constant_N_per_m": 233, "ligand's_intrinsic_charge_e": -0.34}], "angles_degrees": {"Cl–Ga–H": [115], "H–Ga–H": [130]}, "centre's_charge_e": {"intrinsic": 0.64, "Bader": 1.31}, "dipole_moment_D": 2.05, "highest_filled_level_eV": -8.45, "orbital_gap_eV": 6.61, "zero_point_energy_kJ_per_mol": 38.0, "entropy_at_298_K_J_per_mol_K": 264, "strongest_harmonic_infrared_bands_[cm⁻¹,km/mol]": [[410, 69], [623, 80], [736, 139], [2035, 56], [2045, 180]], "atoms_Å": "Ga 0.000 0.000 0.000; H 0.385 -1.043 -1.066; H -0.061 1.537 -0.085; Cl -0.537 -0.818 1.906"}}, {"species": "GaH2", "name": "gallium dihydride", "formula": "H2Ga", "spin": "doublet", "⟨S²⟩_in_ωB97M-V": 0.752, "starts_relaxed": {"by the learned potential": 8, "by DFT, until clearly higher": 3}, "in_PBE0-D3(BJ)": {"bonds_to_the_centre": [{"ligand": "H", "count": 2, "distances_Å": {"Ga–H": 1.58}, "bond_order": 0.95, "relaxed_force_constant_N_per_m": 196, "ligand's_intrinsic_charge_e": -0.14}], "angles_degrees": {"H–Ga–H": [121]}, "centre's_charge_e": {"intrinsic": 0.29, "Bader": 0.75}, "centre's_intrinsic_spin_population": 0.84, "dipole_moment_D": 0.19, "highest_filled_level_eV": -5.59, "orbital_gap_eV": 3.2, "zero_point_energy_kJ_per_mol": 26.4, "entropy_at_298_K_J_per_mol_K": 225, "strongest_harmonic_infrared_bands_[cm⁻¹,km/mol]": [[737, 116], [1803, 93], [1872, 370]], "atoms_Å": "Ga 0.000 0.000 0.000; H -1.482 -0.367 0.408; H 0.833 -0.936 -0.963"}}, {"species": "Cl", "name": "chlorine atom", "formula": "Cl", "smiles": "[Cl]", "spin": "doublet", "⟨S²⟩_in_ωB97M-V": 0.752}], "run_times": ["search over shapes, conformers and spins, with the learned potential OrbMol-v2, 2 runs (3 to 4 atoms): 11 to 20 s each on 4 vCPUs (AMD EPYC, Intel Xeon).", "PBE0-D3(BJ) relaxations and vibrations, in the DFT code, 3 runs (1 to 4 atoms): 5 to 53 s each on 4 vCPUs (AMD EPYC, Intel Xeon).", "single points in four functionals, with PBE0's charges and bond orders, in the DFT code, 3 runs (1 to 4 atoms): 7 to 21 s each on 4 vCPUs (AMD EPYC, Intel Xeon).", "CCSD(T) in a triple-zeta basis, and MP2 in a quadruple-zeta one, in the DFT code, 3 runs (1 to 4 atoms): 4 to 12 s each on 4 vCPUs (AMD EPYC).", "PBE0-D3(BJ) single points of the two unrelaxed fragments, in the DFT code (3 atoms): 6 s on 4 vCPUs (AMD EPYC)."]}